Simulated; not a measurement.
{"formula": "Na2RhO3", "space_group": "C2/m", "property": "relaxed structure and formation energy", "method": {"name": "r²SCAN", "program": "dft", "known_error": "On oxides and halides in our tests, it missed measured formation enthalpies by 0.07 eV per atom and volumes by 1% on average. Its competing phases and elements may have used any of our builds. Put on one zero, their energies agreed within 0.13 meV per atom in nine of ten, but about one magnetic run in fifty ended in another state."}, "notes": ["A learned potential took the relaxation's first steps, and DFT finished it. No distortion of lower symmetry was looked for, except any that an order of spins or orbitals brings, so the crystal may be unstable against one.", "The hull is built from a list of measured and predicted phases of these elements, in the same method. Most of those were relaxed by a learned potential and then loosely by DFT, which in a few left the potential's cell as it was.", "In our tests the cohesive energies of 22 transition metals missed by 0.4 eV per atom on average, and a compound carries its elements' errors in proportion.", "A label such as Na1 counts that element's sites, in the structure's order.", "The formation energy is relative to bcc Na, fcc Rh and O₂ molecules.", "Our list of phases has no other structure of this formula, so none was compared.", "Without a U, r²SCAN can turn an insulating oxide or halide with moments into a metal.", "The calculation leaves out spin–orbit coupling, which is strong on Rh, and can change or remove the moments, and with them the order and any gap.", "r²SCAN can give a metal moments that are too large, or that the real one lacks, and can choose the wrong order."], "caution": "Some of these results are doubtful; see the notes after them.", "values": {"formation_energy_eV_per_atom": -1.409, "energy_above_hull_meV_per_atom": 0, "cohesive_energy_eV_per_atom": 4.09, "band_gap_eV": 0.0, "states_at_fermi_level_per_eV_per_atom": 0.14, "unenhanced_sommerfeld_coefficient_mJ_per_K2_per_mol_of_atoms": 0.32, "density_g_per_cm3": 4.93, "volume_Å3_per_atom": 11.05, "magnetic_order": "ferromagnetic", "kind_of_order_is_decided_in_this_method": false, "net_moment_μB_per_formula_unit": 1.0, "dimensions_of_bonding": 3, "is_polar": false, "nearest_neighbours_Å": {"Rh–O": 2.02, "Na–O": 2.24}, "neighbours": {"Na1": "6 O (2 at 2.24 and 4 at 2.45 Å) [NaO₆ octahedron, angles 78 to 102°]", "Na2": "6 O (2 at 2.27 and 4 at 2.28 Å) [NaO₆ octahedron, angles 81 to 99°]", "Na3": "6 O (2 at 2.26, 2 at 2.39 and 2 at 2.48 Å) [NaO₆ octahedron, angles 77 to 103°]", "Rh": "6 O (4 at 2.02 and 2 at 2.03 Å) [RhO₆ octahedron, angles 79 to 94°]", "O1": "2 Rh at 2.03 Å (100° apart) and 4 Na (1 at 2.24, 1 at 2.27 and 2 at 2.39 Å)", "O2": "2 Rh at 2.02 Å (101° apart) and 4 Na at 2.26 to 2.48 Å"}, "shortest_distances_of_other_pairs_Å": {"Na–Na": 2.97, "Na–Rh": 3.11, "Rh–Rh": 3.11}, "lowest_mixture_of_other_formulas": [{"formula": "Na3RhO4", "space_group": "C2/m", "share_of_atoms": 0.667, "formation_energy_eV_per_atom": -1.4, "structure_is_from": "our own calculations"}, {"formula": "NaRhO2", "space_group": "R-3m", "share_of_atoms": 0.333, "formation_energy_eV_per_atom": -1.351, "structure_is_from": "the Materials Project"}], "energy_above_that_mixture_meV_per_atom": -25}, "structure": {"cell": {"a": 5.39, "b": 9.329, "c": 5.586, "beta": 109.2}, "sites": [["Na", "2a", 0, 0, 0], ["Na", "2d", 0, 0.5, 0.5], ["Na", "4g", 0, 0.3411, 0], ["Rh", "4h", 0, 0.167, 0.5], ["O", "4i", 0.2012, 0, 0.708], ["O", "8j", 0.2442, 0.1857, 0.2937]], "relaxed_in": "r²SCAN", "before_relaxation": {"source": "a calculated one, made by putting other elements into a structure from the Materials Project or the Crystallography Open Database and relaxing it with the learned potential PET-OMat", "space_group": "C2/m", "cell": {"a": 5.458, "b": 9.45, "c": 5.644, "beta": 109.32}, "sites": [["Na", "2a", 0, 0, 0], ["Na", "2d", 0, 0.5, 0.5], ["Na", "4g", 0, 0.3405, 0], ["Rh", "4h", 0, 0.1671, 0.5], ["O", "4i", 0.2009, 0, 0.7067], ["O", "8j", 0.2448, 0.1854, 0.2956]]}}, "notes_on_the_results": {"notes": ["The states at the Fermi level are averaged over about 0.1 eV. Its bands overlap so little that this average may be what gives it most of them, so they and the Sommerfeld coefficient are only rough.", "Another state ties with parallel spins, which are shown by convention.", "Through their 6 O, Na1 and Na3 each share edges with 8 Na and 4 Rh, and corners with 2 Na (Na–O–Na 165°) and 4 Rh. Through its 6 O, Na2 shares edges with 6 Na and 6 Rh, and corners with 6 Na (Na–O–Na 165°). Through its 6 O, Rh shares edges with 9 Na and 3 Rh, and corners with 6 Na.", "The relaxed crystal is itself among the listed phases, one built by analogy with a form of Na₂IrO₃.", "The magnetic order is undecided, since the lowest states are too close to rank with confidence.", "It has no gap, as the valence and conduction bands overlap, by at least 0.08 eV."]}, "run_times": {"relaxation_and_ground_state": ["r²SCAN single point, 7 runs (12 atoms): from 12 s (160 k-points, light settings) to 40 s (160 k-points, spin-polarised, light settings) on 4 vCPUs (Intel Xeon), summing to 2.5 min.", "r²SCAN single point, 16 runs (spin-polarised): from 6 s (24 atoms, 90 k-points, light settings) to 2.7 min (48 atoms, 180 k-points) on 16 vCPUs, summing to 7.4 min.", "r²SCAN relaxation, 2 runs (spin-polarised): 7 s (12 atoms, 288 k-points, 5 steps) and 3.9 min (48 atoms, 80 k-points, 9 steps) on 16 vCPUs.", "r²SCAN single point with band energies, 4 runs (12 atoms, 810 k-points, spin-polarised): from 9 s (bands at 15 k-points) to 41 s (bands at 476 k-points) on 16 vCPUs, summing to 91 s.", "Together these used 3.6 vCPU-hours."]}}